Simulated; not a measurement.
{"formula": "Mg3CdBr8", "space_group": "R-3m", "property": "spin–orbit splittings at the band edges", "method": {"name": "r²SCAN with spin–orbit coupling", "program": "dft", "known_error": "In our tests on 11 semiconductors with no atom heavier than tellurium, r²SCAN's split-off energies were typically 5% under the measured ones (in Carrier and Wei, arXiv:cond-mat/0403409), while its gaps are usually too narrow, and its spin splittings have had only one test against measurement (Sakano et al., arXiv:1205.3005)."}, "notes": ["The bands, and so the gap, were made self-consistent with spin–orbit coupling, with no atom moved.", "The crystal has an inversion, which with time reversal keeps every level twofold, so no band's spins are split.", "Coordinates of k are in the reciprocal axes of the conventional cell.", "The remaining notes are on the crystal's structure and ground state.", "The gap of a halide in r²SCAN+rVV10 is typically 25 to 35% too narrow, by our tests."], "structure": {"cell": {"a": 7.743, "c": 18.864}, "sites": [["Mg", "9d", 0.5, 0, 0.5], ["Cd", "3b", 0, 0, 0.5], ["Br", "6c", 0, 0, 0.246], ["Br", "18h", 0.1618, 0.8382, 0.0859]], "relaxed_in": "r²SCAN+rVV10", "starting_structure": "a calculated one from the Alexandria database"}, "values": {"r²SCAN_gap_without_the_coupling_eV": 3.85, "r²SCAN_gap_with_the_coupling_eV": 3.79, "valence_top_at": "near k = (0.27, 0, 0.15)", "conduction_bottom_at": "Γ", "valence_spin_splitting_meV": 0, "valence_spin_splitting_coefficient_α_eV_Å": 0, "conduction_spin_splitting_meV": 0, "conduction_spin_splitting_coefficient_α_eV_Å": 0}, "ground_state": {"method": "r²SCAN+rVV10", "program": "dft", "energy_above_hull_meV_per_atom": 5, "magnetic_order": "none"}, "notes_on_the_results": {"notes": ["Without the coupling, neither edge is a threefold level that lies clear of the other bands, so no split-off energy is given.", "The remaining notes are on the crystal's structure and ground state.", "The crystal's relaxation began in space group C2/m with 12 atoms in the primitive cell, and ended within 0.03 Å of the higher symmetry of space group R-3m."]}, "run_times": {"this_property": ["r²SCAN single point, 2 runs (12 atoms): 8 s (3×3×3 k-mesh) and 8 s (5×5×5 k-mesh) on 4 vCPUs.", "r²SCAN single point with band energies, 2 runs (12 atoms, 3×3×3 k-mesh): 8 s (bands at 20 k-points) and 12 s (bands at 40 k-points) on 4 vCPUs (AMD EPYC).", "r²SCAN+SOC single point with band energies (12 atoms, 3×3×3 k-mesh, with a search for the band edges over many further k-points): 5 s on 16 vCPUs (AMD EPYC).", "Together these used 3.7 vCPU-minutes."]}}